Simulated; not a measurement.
{"formula": "Ti2Co3Ge", "space_group": "P6_3/mmc", "property": "magnetic ordering temperature, exchange couplings and magnons", "method": {"name": "r²SCAN linear response, with a classical Monte Carlo", "program": "The DFT code and UppASD 6.0.2"}, "notes": ["The spins are turned slightly, with all the electrons free to relax, and the energy is mapped on E = −Σ J e·e over pairs of unit vectors, so a positive J favours parallel spins.", "The response is on a k-mesh of 700 points, with 132 empty bands and a smearing of 0.1 eV.", "The model leaves out anisotropy, which can hold a collinear order against a small gain.", "The Curie–Weiss temperature is much rougher than an ordering temperature, and can have the wrong sign where couplings compete.", "A coupling's neighbours are the number of such pairs that an atom of its first site has, on average.", "The remaining notes are on the crystal's structure and ground state.", "r²SCAN puts the magnetic metals Cr, Fe and Co too low in energy beside many of their compounds, so one that has been made can seem unstable, most of all where that element is among its competing phases."], "caution": "Some of these results are doubtful; see the notes after them.", "values": {"curie_temperature_K": null, "mean_field_temperature_K": null, "curie_weiss_temperature_K": 23, "model_keeps_the_order": false, "magnon_bandwidth_meV": null, "mean_spins_within_spheres_μB": {"Co": 0.36}, "chief_couplings": [{"pair": "Co–Co", "distance_Å": 2.32, "neighbours": 2, "J_meV": -0.23}, {"pair": "Co–Co", "distance_Å": 2.5, "neighbours": 2, "J_meV": 1.31}, {"pair": "Co–Co", "distance_Å": 4.0, "neighbours": 4, "J_meV": -0.48}, {"pair": "Co–Co", "distance_Å": 4.17, "neighbours": 4, "J_meV": 0.73}, {"pair": "Co–Co", "distance_Å": 4.62, "neighbours": 4, "J_meV": 0.22}, {"pair": "Co–Co", "distance_Å": 4.82, "neighbours": 4, "J_meV": -0.86}, {"pair": "Co–Co", "distance_Å": 4.82, "neighbours": 2, "J_meV": 0.11}, {"pair": "Co–Co", "distance_Å": 6.31, "neighbours": 4, "J_meV": 0.32}, {"pair": "Co–Co", "distance_Å": 7.14, "neighbours": 2, "J_meV": 0.28}]}, "structure": {"cell": {"a": 4.819, "c": 7.459}, "sites": [["Ti", "4f", "1/3", "2/3", 0.062], ["Co", "6h", 0.827, 0.654, 0.25], ["Ge", "2a", 0, 0, 0]], "relaxed_in": "r²SCAN", "starting_structure": "a calculated one from the Alexandria database"}, "ground_state": {"method": "r²SCAN", "program": "dft", "energy_above_hull_meV_per_atom": 123, "magnetic_order": "ferrimagnetic", "kind_of_order_is_decided_in_this_method": false}, "notes_on_the_results": {"notes": ["In this calculation it is a metal. The moment on Ti (0.22 μB) counts as induced, and not as a spin.", "All of one atom's couplings add up to: Co +5.92 meV. The model fades them out between 7 and 14 Å, and each sum is of the faded ones, though the chief couplings are given whole. Couplings that aren't listed change these sums markedly.", "Cooled in UppASD, the model ends in a spiral or canted state, 0.53 meV per spin below this order. That gain is 15.2% of the cooled state's energy. In that state the Co–Co pairs at 4.00 Å that are parallel in this order have a mean cosine of −0.86, and the Co–Co pairs at 4.82 Å that are parallel in this order have a mean cosine of −0.35.", "In a classical Monte Carlo (UppASD) the cooled state orders at 18 K, against 28 K in mean field. Since that state isn't the collinear order that was calculated, neither of its temperatures is given as a value. Couplings from small turns may not hold so far from the calculated order, so they suggest only that turning some spins would lower it. Moments this small change their size as they turn, which the model leaves out, so the temperatures may be wrong by a factor of two or more.", "The remaining notes are on the crystal's structure and ground state.", "The magnetic order is undecided, since the lowest states are too close to rank with confidence. DFT often gives a metal weak moments that the real one lacks, so this one's may not be real."]}, "run_times": {"this_property": ["r²SCAN single point (12 atoms, 144 k-points, spin-polarised, light settings): 13 s on 4 vCPUs (AMD EPYC).", "r²SCAN single point with exchange couplings (12 atoms, 700 k-points, spin-polarised): 37 min on 16 vCPUs (AMD EPYC).", "UppASD, classical Heisenberg Monte Carlo temperature scan with the model's ground state (6 spins and 1,350 couplings per cell, supercells of some thousands of spins): 69 s on 16 vCPUs (AMD EPYC).", "Together these used 10 vCPU-hours."]}}